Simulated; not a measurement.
{"formula": "Ni2VAl", "space_group": "Fm-3m", "property": "plasma frequency and Fermi velocity", "method": {"name": "r²SCAN", "program": "The DFT code and BoltzTraP2 26.3.1", "known_error": "In our tests on 28 metals, its plasma frequencies missed the measured ones by 13% in the median and were mostly too high, most of all in the magnets Fe and FeSn, at 1.7 and 2.6 times the measured."}, "notes": ["BoltzTraP2 interpolated the bands from 145 irreducible k-points. The sums over the Fermi surface are at 300 K, without spin–orbit coupling. The plasma frequency is Drude's, unscreened. All electrons are taken to have one mean free path λ, which isn't calculated. Correlations that make electrons heavier are left out."], "values": {"plasma_frequency_eV": 3.51, "rms_fermi_velocity_1e5_m_per_s": 2.74, "resistivity_times_mean_free_path_1e-16_ohm_m2": 11.2}, "structure": {"cell": {"a": 5.748}, "sites": [["Ni", "8c", 0.25, 0.25, 0.25], ["V", "4a", 0, 0, 0], ["Al", "4b", 0.5, 0.5, 0.5]], "relaxed_in": "r²SCAN", "starting_structure": "a calculated one from the Materials Project"}, "ground_state": {"method": "r²SCAN", "program": "dft", "energy_above_hull_meV_per_atom": 40, "magnetic_order": "none"}, "run_times": {"this_property": ["r²SCAN single point with band energies, 3 runs (4 atoms, 1,024 k-points): from 3 s (bands at 72 k-points) to 5 s (bands at 320 k-points) on 4 vCPUs (AMD EPYC), summing to 11 s.", "BoltzTraP2, band interpolation and Boltzmann transport, 2 runs (4 atoms, 4 bands): 3 s (72 irreducible k-points) and 3 s (145 irreducible k-points) on 4 vCPUs (AMD EPYC).", "Together these used 68 vCPU-seconds."]}}